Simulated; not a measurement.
{"formula": "ZnAlAsSe", "space_group": "R3m", "property": "point defect", "of": {"defect": "Se vacancy"}, "method": {"name": "HSE06 supercell at one k-point, with the atoms held where r²SCAN left them after a search in PBEsol, and corrected for its size", "program": "VASP 6.6.1, with our DFT code for the band gap and the permittivities, and pydefect 0.10.1 for the correction", "known_error": "Seven anion vacancies' levels were 0.5 eV from measured ones on average."}, "notes": ["The remaining notes are on the crystal's structure and ground state.", "The gap in r²SCAN is typically 20 to 30% too narrow, by our tests."], "caution": "Some of these results are doubtful; see the notes after them.", "structure": {"cell": {"a": 4.011, "c": 19.629}, "sites": [["Zn", "3a", 0, 0, 0], ["Al", "3a", 0, 0, 0.496], ["As", "3a", 0, 0, 0.1234], ["Se", "3a", 0, 0, 0.6205]], "relaxed_in": "r²SCAN", "starting_structure": "a calculated one, made by putting other elements into a structure from the Materials Project or the Crystallography Open Database and relaxing it with the learned potential PET-OMat"}, "values": {"host_band_gap_eV": 2.42, "stable_charges": [2, 0, -2], "further_charges_may_be_stable": true, "transition_levels": [{"charges": "+2/0", "above_valence_band_eV": 1.03, "below_conduction_band_eV": 1.38}, {"charges": "0/-2", "above_valence_band_eV": 2.01, "below_conduction_band_eV": 0.4}]}, "ground_state": {"method": "r²SCAN", "program": "our DFT code", "energy_above_hull_meV_per_atom": 1, "magnetic_order": "none"}, "notes_on_the_results": {"notes": ["Charges from +2 to −4 were calculated, in a supercell of 48 atoms whose images lie 10.6 Å apart. There, at one mean-value k-point, away from Γ, VASP relaxed 19 defect structures with PBEsol, and then, with r²SCAN, the best at each charge that the defect held. A relaxation stops, often at its first step in the second functional, once it is predicted to gain under 4 meV more in the first or 8 meV in the second, and that gain is counted. One that runs out of steps may have up to 50 meV left. The size correction (after Kumagai and Oba) uses a static permittivity of 10.0.", "VASP then ran HSE06 on five of the defect's structures and on the perfect cell, with the atoms held. Those are the states that were stable in r²SCAN or might become so, and the hybrid hasn't tested any other charge. The valence-band top is the perfect cell's highest level, moved by r²SCAN's step from its k-point to the true top, and the gap of 2.4 eV is HSE06's by our DFT code.", "As the Fermi level rises through the gap, the defect's charge goes from +2 to 0, then −2. (+2/0) lies 1.03 eV above the valence-band top and 1.38 eV below the conduction-band bottom. It takes more than one electron at once (negative U), and there the charge +1 lies 0.22 eV higher. (0/−2) lies 2.01 eV above the valence-band top and 0.40 eV below the conduction-band bottom. It takes more than one electron at once, but there the charge −1 lies 0.08 eV higher, so near that a negative U isn't shown.", "Counting from the valence-band top, the study from r²SCAN's energies, in the same gap, has (+2/0) at 0.99 eV; (0/−2) at 1.91 eV.", "At a charge of +2, its nearest Al (at first 2.44 Å away) moves about 0.5 Å outwards, and its 3 nearest Zn (at first 2.49 Å away) move about 0.55 Å outwards. At a charge of 0, its nearest Al (at first 2.44 Å away) moves about 0.3 Å inwards, and its 3 nearest Zn (at first 2.49 Å away) move by up to 0.5 Å outwards and 0.6 Å inwards. At a charge of −2, its nearest Al (at first 2.44 Å away) moves about 0.5 Å inwards, and its 3 nearest Zn (at first 2.49 Å away) move by 0.4 to 0.6 Å inwards.", "HSE06 often makes so wide a gap too narrow, by a few tenths of an eV or, in the widest, by over 2 eV, so levels may lie further from one edge or both than is given, and one just inside the true gap may be missed."]}, "run_times": {"this_property": ["Our DFT code, r²SCAN single point (4 atoms, 108 k-points): 3 s on 4 vCPUs (AMD EPYC 9R45).", "Our DFT code, HSE06 single point (4 atoms, 108 k-points): 9 s on 16 vCPUs (AMD EPYC).", "Our DFT code, r²SCAN single point with band energies (4 atoms, 196 k-points, bands at 4 k-points): 8 s on 4 vCPUs (AMD EPYC).", "Our DFT code, r²SCAN DFPT Γ-point phonons, permittivity and Born charges with their ground state (4 atoms, 196 k-points, further k-points of its own for the field's response): 57 s on 4 vCPUs (Intel Xeon 6975P-C).", "pydefect, finite-size charge corrections, 26 runs: 2 to 3 s each on 4 vCPUs (AMD EPYC), summing to 67 s.", "Its runs, timed or not, include those on the perfect crystal, and the semilocal search for the defect's structures."]}}